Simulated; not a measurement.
{"formula": "MgNbIrZn", "space_group": "F-43m", "property": "band gap", "method": {"name": "HSE06, without phonons or spin–orbit coupling, but for the values that name the coupling", "program": "dft", "known_error": "In our tests on nine compounds of Pd, Pt or Ir without moments, none an oxide, fluoride or chloride, HSE06 missed the measured gap by 0.3 eV on average, either way."}, "notes": ["In our tests on eight semiconductors of Ru or Ir, HSE06's gaps were 0.3 eV wider than measured on average, and r²SCAN's were the nearer in six.", "The change that spin–orbit coupling makes to the gap is from HSE06 made self-consistent with it."], "structure": {"cell": {"a": 6.256}, "sites": [["Mg", "4a", 0, 0, 0], ["Nb", "4c", 0.25, 0.25, 0.25], ["Ir", "4b", 0.5, 0.5, 0.5], ["Zn", "4d", 0.75, 0.75, 0.75]], "relaxed_in": "r²SCAN", "starting_structure": "a calculated one from the Open Quantum Materials Database"}, "values": {"band_gap_eV": 1.29, "gap_type": "indirect", "valence_top_at": "L", "conduction_bottom_at": "X", "least_direct_gap_eV": 1.64, "least_direct_gap_at": "X", "band_gap_with_spin_orbit_eV": 1.24, "least_direct_gap_with_spin_orbit_eV": 1.54}, "ground_state": {"method": "r²SCAN", "program": "dft", "energy_above_hull_meV_per_atom": 67, "band_gap_eV": 0.95, "band_gap_with_spin_orbit_eV": 0.9, "magnetic_order": "none"}, "run_times": {"this_property": ["HSE06 single point with band energies (4 atoms, 6×6×6 k-mesh, bands at 2 k-points): 16 s on 16 vCPUs (Intel Xeon).", "HSE06 single point (4 atoms, 4×4×4 k-mesh): 3 s on 16 vCPUs (AMD EPYC).", "HSE06+SOC single point (4 atoms, 4×4×4 k-mesh): 18 s on 16 vCPUs (Intel Xeon).", "Together these used 9.9 vCPU-minutes."]}}